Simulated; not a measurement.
{"formula": "SrAsO3", "space_group": "P1", "property": "relaxed structure and formation energy", "method": {"name": "r²SCAN", "program": "dft", "known_error": "On oxides and halides in our tests, it missed measured formation enthalpies by 0.07 eV per atom and volumes by 1% on average. Its competing phases and elements may have used one too. Put on one zero, their energies agreed within 0.13 meV per atom in nine of ten, but about one magnetic run in fifty ended in another state."}, "notes": ["The hull is built from a list of measured and predicted phases of these elements, in the same method. Most of those were relaxed by a learned potential and then loosely by DFT, which in a few left the potential's cell as it was.", "A label such as Sr1 counts that element's sites, in the structure's order.", "The formation energy is relative to fcc Sr (ferromagnetic in r²SCAN, unlike the real metal; the moments lower that metal by about 8 meV per Sr atom), black As (not its usual form) and O₂ molecules.", "The gap in r²SCAN is typically 20 to 30% too narrow, by our tests."], "caution": "Some of these results are doubtful; see the notes after them.", "structure": {"cell": {"a": 4.743, "b": 5.634, "c": 6.887, "alpha": 106.59, "beta": 106.83, "gamma": 90.72}, "sites": [["Sr", "1a", 0, 0, 0], ["Sr", "1a", -0.1664, 0.3217, 0.5429], ["As", "1a", 0.3063, 0.8351, 0.5281], ["As", "1a", 0.469, 0.4865, 0.0975], ["O", "1a", 0.0909, 0.9819, 0.369], ["O", "1a", 0.142, 0.7362, 0.6798], ["O", "1a", 0.107, 0.4039, 0.9397], ["O", "1a", 0.3961, 0.5596, 0.3771], ["O", "1a", 0.6155, 0.0241, 0.6734], ["O", "1a", 0.5835, 0.2078, 0.1355]], "relaxed_in": "r²SCAN", "before_relaxation": {"source": "a calculated one from the Open Quantum Materials Database", "space_group": "P1", "cell": {"a": 4.785, "b": 5.92, "c": 6.362, "alpha": 102.99, "beta": 99, "gamma": 98.64}, "sites": [["Sr", "1a", 0, 0, 0], ["Sr", "1a", 0.047, 0.3531, 0.5649], ["As", "1a", 0.4059, 0.8672, 0.5375], ["As", "1a", 0.597, 0.5059, 0.1131], ["O", "1a", 0.1994, 0.9899, 0.37], ["O", "1a", 0.2381, 0.7786, 0.732], ["O", "1a", 0.2746, 0.3518, 0.9411], ["O", "1a", 0.4613, 0.5895, 0.3944], ["O", "1a", 0.7207, 0.0554, 0.6612], ["O", "1a", 0.7514, 0.2854, 0.1975]]}}, "values": {"formation_energy_eV_per_atom": -2.258, "energy_above_hull_meV_per_atom": 68, "cohesive_energy_eV_per_atom": 4.9, "band_gap_eV": 3.89, "gap_is_direct": false, "least_direct_gap_eV": 4.25, "density_g_per_cm3": 4.16, "volume_Å3_per_atom": 16.79, "magnetic_order": "none", "dimensions_of_bonding": 3, "is_polar": true, "nearest_neighbours_Å": {"As–O": 1.67, "Sr–O": 2.46}, "neighbours": {"Sr1": "7 O (6 at 2.48 to 2.77 and 1 at 3.33 Å) [1 more O at 3.54 Å]", "Sr2": "6 O at 2.46 to 2.64 Å", "As1": "4 O (2 at 1.67, 1 at 1.68 and 1 at 1.74 Å) [AsO₄ tetrahedron, angles 103 to 115°]", "As2": "3 O (1 at 1.72, 1 at 1.73 and 1 at 1.98 Å, the nearest two 103° apart)", "O1, O2 and O5": "1 As at 1.67 to 1.68 Å and 2 Sr at 2.46 to 2.56 Å", "O3": "1 As at 1.72 Å and 3 Sr (1 at 2.50, 1 at 2.56 and 1 at 3.33 Å)", "O4": "2 As at 1.74 and 1.98 Å (129° apart) and 1 Sr at 2.64 Å", "O6": "1 As at 1.73 Å and 3 Sr (1 at 2.58, 1 at 2.59 and 1 at 2.77 Å)"}, "shortest_distances_of_other_pairs_Å": {"Sr–As": 3.29, "Sr–Sr": 3.96}, "lowest_mixture_of_other_formulas": [{"formula": "Sr3(AsO4)2", "space_group": "R-3m", "share_of_atoms": 0.65, "formation_energy_eV_per_atom": -2.519, "structure_is_from": "the Materials Project"}, {"formula": "SrAs2O4", "space_group": "C2", "share_of_atoms": 0.35, "formation_energy_eV_per_atom": -1.966, "structure_is_by_analogy": true}], "energy_above_that_mixture_meV_per_atom": 68}, "notes_on_the_results": {"notes": ["DFT reaches this structure both by itself and after a learned potential has taken the relaxation's first steps. No distortion of lower symmetry was looked for, except any that an order of spins or orbitals brings, so the crystal may be unstable against one.", "The crystal's relaxation moved far from the starting structure.", "Through its 7 O, Sr1 shares edges with 3 Sr and 1 As, and corners with 5 Sr and 5 As. Through its 6 O, Sr2 shares edges with 3 Sr and 1 As, and corners with 1 Sr (Sr–O–Sr 114°) and 5 As. Through its 4 O, As1 shares corners with 7 Sr and 1 As (As–O–As 129°). Through its 3 O, As2 shares edges with 2 Sr, and corners with 3 Sr and 1 As (As–O–As 129°).", "Another structure of this formula, one from the Materials Project in space group Pm-3m, lies 259 meV per atom above the crystal.", "No moments survive from a start with parallel spins.", "The band gap is indirect, from a point near k = (0.3, 0.41, −0.33) to the zone-boundary point k = (0, 0, 0.5). The least direct gap lies at the zone-boundary point k = (0, 0, 0.5). Here k is in the reciprocal axes of the conventional cell."]}, "run_times": {"relaxation_and_ground_state": ["The learned potential PET-MAD, first guess at the structure, which DFT may not use (10 atoms): 20 s on 4 vCPUs (AMD EPYC).", "r²SCAN single point, 2 runs (10 atoms, 60 k-points, spin-polarised): 17 to 21 s each on 4 vCPUs (AMD EPYC).", "r²SCAN single point (10 atoms, 240 k-points): 14 s on 16 vCPUs (AMD EPYC).", "r²SCAN relaxation, 2 runs (10 atoms): 6 s (45 k-points, 2 steps) and 10 s (60 k-points, 8 steps) on 16 vCPUs (AMD EPYC).", "r²SCAN relaxation (10 atoms, 36 k-points, 9 steps): 21 s on 4 vCPUs (AMD EPYC).", "r²SCAN single point with band energies (10 atoms, 60 k-points, bands at 215 k-points): 13 s on 16 vCPUs (AMD EPYC).", "r²SCAN single point with band energies, 2 runs (10 atoms, 60 k-points): 17 s (bands at 15 k-points) and 24 s (bands at 52 k-points) on 4 vCPUs (AMD EPYC).", "Together these used 19 vCPU-minutes."]}}